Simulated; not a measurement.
{"formula": "Ba3Ge2Si2", "space_group": "C2/m", "property": "relaxed structure and formation energy", "method": {"name": "r²SCAN", "program": "dft", "known_error": "On alloys and other crystals with few anions or none in our tests, it missed measured formation enthalpies by 0.05 eV per atom and volumes by 1.5% on average. Its competing phases and elements may have used any of our builds. Put on one zero, their energies agreed within 0.13 meV per atom in nine of ten, but about one magnetic run in fifty ended in another state."}, "notes": ["A learned potential took the relaxation's first steps, and DFT finished it. No distortion of lower symmetry was looked for, except any that an order of spins or orbitals brings, so the crystal may be unstable against one.", "The hull is built from a list of measured and predicted phases of these elements, in the same method. Most of those were relaxed by a learned potential and then loosely by DFT, which in a few left the potential's cell as it was.", "The states at the Fermi level are averaged over about 0.1 eV.", "A label such as Ba1 counts that element's sites, in the structure's order.", "The formation energy is relative to bcc Ba, diamond Ge and diamond Si."], "structure": {"cell": {"a": 12.149, "b": 4.467, "c": 9.234, "beta": 120.93}, "sites": [["Ba", "2a", 0, 0, 0], ["Ba", "4i", 0.169, 0, 0.631], ["Ge", "4i", 0.4849, 0, 0.7035], ["Si", "4i", 0.3058, 0, 0.0562]], "relaxed_in": "r²SCAN", "before_relaxation": {"source": "a calculated one from the Alexandria database", "space_group": "C2/m", "cell": {"a": 12.174, "b": 4.734, "c": 8.583, "beta": 118.77}, "sites": [["Ba", "2a", 0, 0, 0], ["Ba", "4i", 0.1787, 0, 0.6305], ["Ge", "4i", 0.492, 0, 0.6783], ["Si", "4i", 0.3025, 0, 0.0616]]}}, "values": {"formation_energy_eV_per_atom": -0.548, "energy_above_hull_meV_per_atom": 58, "cohesive_energy_eV_per_atom": 3.86, "band_gap_eV": 0.0, "states_at_fermi_level_per_eV_per_atom": 0.32, "unenhanced_sommerfeld_coefficient_mJ_per_K2_per_mol_of_atoms": 0.75, "density_g_per_cm3": 4.74, "volume_Å3_per_atom": 30.7, "magnetic_order": "none", "dimensions_of_bonding": 3, "is_polar": false, "nearest_neighbours_Å": {"Ge–Si": 2.36, "Ba–Si": 3.39, "Ba–Ge": 3.46}, "neighbours": {"Ba1": "4 Ge at 3.46 Å, 6 Si at 3.48 Å and 4 Ba at 4.32 Å", "Ba2": "3 Si (1 at 3.39 and 2 at 3.54 Å), 5 Ge (2 at 3.46, 2 at 3.48 and 1 at 3.54 Å) and 7 Ba (1 at 3.54 and 6 at 4.32 to 4.47 Å)", "Ge": "1 Si at 2.36 Å and 7 Ba (4 at 3.46, 2 at 3.48 and 1 at 3.54 Å)", "Si": "1 Ge at 2.36 Å, 2 Si at 2.54 Å and 6 Ba (1 at 3.39, 3 at 3.48 and 2 at 3.54 Å)"}, "shortest_distances_of_other_pairs_Å": {"Ge–Ge": 3.96}, "lowest_mixture_of_other_formulas": [{"formula": "BaGe", "space_group": "Cmcm", "share_of_atoms": 0.571, "formation_energy_eV_per_atom": -0.719, "structure_is_from": "the Materials Project"}, {"formula": "BaSi2", "space_group": "Pnma", "share_of_atoms": 0.429, "formation_energy_eV_per_atom": -0.456, "structure_is_from": "the Materials Project"}], "energy_above_that_mixture_meV_per_atom": 58}, "notes_on_the_results": {"notes": ["Another structure of this formula, one from OQMD in space group Immm, lies 32 meV per atom below the crystal. That structure has a formation energy of −0.580 eV per atom and 29.4 Å³ per atom, and is listed with 7 atoms in its primitive cell. On its own mesh of k-points, that structure's gap is zero in r²SCAN.", "No moments survive from a start with parallel spins."]}, "run_times": {"relaxation_and_ground_state": ["The learned potential PET-MAD, first guess at the structure, which DFT may not use (7 atoms): 12 s on 4 vCPUs (Intel Xeon).", "r²SCAN single point, 3 runs (7 atoms): from 11 s (60 k-points, spin-polarised) to 23 s (180 k-points, spin-polarised, light settings) on 4 vCPUs, summing to 53 s.", "r²SCAN single point (7 atoms, 432 k-points): 7 s on 16 vCPUs (AMD EPYC).", "r²SCAN relaxation, 2 runs (7 atoms): 11 s (200 k-points, 4 steps) and 18 s (192 k-points, 13 steps) on 16 vCPUs (Intel Xeon).", "r²SCAN single point with band energies (7 atoms, 240 k-points, bands at 290 k-points): 9 s on 16 vCPUs (Intel Xeon).", "Together these used 16 vCPU-minutes."]}}